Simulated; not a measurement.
{"material": "amorphous Mo₇₇Cu₂₃", "nominal_atomic_percent": {"Cu": 23.0, "Mo": 77.0}, "how_its_cells_were_made": "The learned potential PET-MAD-S 1.6 cooled 6 melts of about 100 atoms (starting temperature 1800 to 2100 K) at 14 to 51 K/ps, with its pressure corrected to DFT's, to 45% of their starting temperature, and then to 300 K in a few ps. VASP, in r²SCAN at one k-point, without spin, then relaxed each glass's atoms and volume at 0 K. So fast a quench leaves more disorder than a real glass has, and the composition may really crystallise or unmix.", "cell": "Number 1 of 6. One cell's values scatter about the glass's.", "atoms_in_the_cell": {"Cu": 22, "Mo": 75}, "structure": {"method": "A learned potential's quench, relaxed in r²SCAN by VASP.", "cubic_cell_side_angstrom": 11.356, "positions_angstrom": {"Cu": [[5.61, 2.26, 6.81], [2.82, 7.39, 9.27], [2.66, 6.43, 0.18], [8.21, 4.2, 3.75], [6.76, 10.93, 7.42], [0.36, 4.08, 6.03], [5.85, 0.2, 5.34], [0.39, 5.0, 1.4], [9.45, 2.89, 5.33], [1.01, 5.55, 10.2], [10.6, 3.68, 3.43], [0.23, 2.48, 1.53], [2.49, 5.7, 2.45], [8.24, 6.17, 8.64], [1.78, 5.36, 7.64], [5.31, 1.38, 2.85], [10.86, 6.12, 8.55], [0.21, 11.35, 1.42], [9.83, 5.44, 5.36], [9.81, 5.88, 2.72], [0.56, 5.66, 3.9], [7.06, 2.18, 4.78]], "Mo": [[2.54, 9.47, 6.2], [6.51, 4.12, 8.55], [4.7, 6.48, 3.94], [4.01, 3.7, 2.38], [7.06, 10.77, 3.28], [4.06, 1.34, 0.2], [8.21, 2.68, 10.16], [7.4, 10.16, 0.9], [2.5, 1.08, 2.3], [5.03, 6.0, 0.91], [7.62, 6.77, 4.53], [11.12, 1.52, 6.57], [5.9, 8.37, 2.56], [3.46, 4.74, 9.38], [7.59, 5.19, 10.91], [2.19, 7.77, 4.27], [11.17, 10.03, 5.64], [5.34, 8.84, 5.36], [4.56, 4.61, 6.88], [5.28, 3.7, 10.85], [1.81, 3.15, 3.65], [0.03, 10.49, 10.09], [2.95, 10.32, 9.67], [0.96, 3.19, 8.76], [2.23, 10.05, 0.81], [5.47, 6.51, 9.34], [4.69, 8.96, 8.08], [8.24, 10.87, 9.8], [6.09, 1.55, 9.25], [1.9, 0.54, 5.11], [11.08, 1.1, 3.78], [2.81, 5.07, 5.09], [9.71, 8.31, 9.46], [10.49, 7.87, 4.3], [0.86, 8.17, 10.8], [8.24, 1.84, 7.47], [4.75, 8.42, 11.08], [3.32, 8.13, 2.06], [9.61, 3.95, 7.94], [10.39, 1.35, 9.13], [2.35, 3.58, 0.17], [3.96, 10.46, 3.84], [9.59, 1.01, 0.38], [8.59, 1.55, 2.8], [9.66, 10.46, 7.64], [6.35, 6.73, 6.75], [9.84, 6.41, 0.05], [3.55, 7.08, 6.78], [3.99, 0.07, 7.11], [0.62, 7.0, 6.16], [9.48, 7.69, 6.85], [3.57, 2.02, 9.04], [8.61, 8.15, 2.42], [7.29, 5.94, 2.04], [7.33, 8.65, 8.41], [6.57, 3.49, 1.78], [5.68, 4.26, 4.39], [9.91, 9.35, 0.52], [5.58, 10.58, 9.97], [4.78, 10.58, 1.32], [8.86, 0.33, 5.41], [0.75, 8.73, 8.08], [1.39, 0.21, 8.0], [7.58, 4.43, 6.32], [1.18, 9.95, 3.38], [0.28, 7.77, 1.96], [2.51, 2.74, 6.79], [6.81, 1.25, 0.64], [1.37, 1.31, 10.83], [9.78, 10.34, 3.05], [3.93, 2.13, 4.81], [10.7, 3.65, 10.66], [9.15, 3.71, 1.26], [7.35, 7.79, 11.09], [8.03, 9.2, 5.25]]}}, "density": {"method": "The volume that VASP's r²SCAN gave after the learned potential's quench.", "known_error": "Against 31 measured amorphous metals it was 3% high on average, and its root-mean-square error in a change was 9%.", "g_per_cm3": 9.75}, "resistivity": {"method": "Calculated by the Kubo–Greenwood formula, in r²SCAN without spin, by our plane-wave PAW DFT code, at 500 eV on a shifted 3×3×3 mesh. The formula's delta function is broadened to a half-width of 0.1 eV at 1/e of its height. The conductivity is averaged over the axes. The structure is VASP's relaxed one, with no thermal motion, so the temperature enters only by the Fermi function. Spin–orbit coupling, localisation beyond the cell, and a real sample's impurities, voids and surfaces are left out.", "known_error": "It narrowly missed our bar on 93 measured amorphous metals with under 40% of Mn, Fe and Co. It was about 10% low on average, and the root-mean-square error of the logarithm was 26% (32% among films), against 53% for one constant. By a split made afterwards, the 71 that are based on transition metals give 21% against 28%, with 83% of clearly different pairs in the right order, where our bar is 85%. All ten that measure over 300 µΩ cm came out at 0.4 to 0.7 of that. Only one of the 93 held nitrogen, and none was a boride or phosphide of an early transition metal.", "cautions": ["Some of these results are doubtful; see the notes after them."], "at_300_k_microohm_cm": 121.0, "at_other_broadenings_microohm_cm": {"0.05 eV": 122.0, "0.2 eV": 113.0, "0.4 eV": 107.0}, "notes_on_the_results": {"cautions": ["In this cell, the program found no broadening at which the conductivity is level at 300 K.", "Among the checked alloys that were calculated at 100 to 200 µΩ cm, one constant did as well as this method (22%), so a small difference from another such alloy may not be real."]}}, "density_of_states": {"method": "Our sums over the same levels, in r²SCAN without spin, by our plane-wave PAW DFT code, each broadened by exp(−x²/s²) with s = 0.15 eV, and counting both spins.", "known_error": "It wasn't checked against measurements. A measured Sommerfeld coefficient is larger than the bare one, by the electrons' coupling to vibrations and spins.", "at_the_fermi_level_per_ev_and_atom": 0.72}, "run_times": ["r²SCAN ground state and Kubo–Greenwood sums in our DFT code (97 atoms): 280 s on 16 vCPUs (AMD EPYC)."]}